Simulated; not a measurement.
{"formula": "Sc12Ni6Ge", "space_group": "Im-3", "property": "Bader charges", "method": {"name": "r²SCAN, with Bader's analysis of the density", "program": "our DFT code", "known_error": "In our tests on over 100 crystals, our DFT code's and VASP's mean charges of an element differed by 0.01 e in the median, and by about 0.3 e at most, in perchlorates, where our DFT code's match a calculation with all the electrons."}, "notes": ["A Bader charge is not an oxidation state: in a salt it's usually smaller, and in an alloy it also counts how the atoms share the space.", "Our own script averages the atoms' charges, and gives any maximum of the density on a bond between two like atoms of a non-metal or metalloid to those atoms.", "Electrons between the atoms, as in an electride, count as an atom's unless the density has a maximum there."], "caution": "The crystal's structure or ground state is in some doubt; see the notes after the results.", "values": {"mean_charges_e": {"Sc": 1.26, "Ni": -1.95, "Ge": -2.46}, "mean_basin_volumes_Å3": {"Sc": 13.9, "Ni": 24.1, "Ge": 37.2}, "electrons_outside_the_atoms_per_formula_unit": 0.96}, "structure": {"cell": {"a": 8.943}, "sites": [["Sc", "24g", 0, 0.1872, 0.297], ["Ni", "12e", 0.1324, 0, 0.5], ["Ge", "2a", 0, 0, 0]], "relaxed_in": "r²SCAN", "starting_structure": "a calculated one from the Alexandria database"}, "ground_state": {"method": "r²SCAN", "program": "our DFT code", "energy_above_hull_meV_per_atom": 31, "magnetic_order": "ferromagnetic", "kind_of_order_is_decided_in_this_method": false}, "notes_on_the_results": {"notes": ["The density has maxima away from the nuclei, whose 0.96 electrons per formula unit belong to no atom.", "The basins leave out 2% of the cell, where the density is under 0.001 electrons per bohr³ or belongs to no atom.", "The remaining notes are on the crystal's structure and ground state.", "DFT often gives a metal weak moments that the real one lacks, so this one's may not be real."]}, "run_times": {"this_property": ["Our DFT code, r²SCAN single point with Bader charges (19 atoms, 256 k-points, spin-polarised): 53 s on 16 vCPUs (AMD EPYC)."]}}